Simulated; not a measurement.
{"formula": "UWC2", "space_group": "Pnma", "property": "orbital make-up of the electronic states", "method": {"name": "r²SCAN, with Löwdin's projections of the states", "program": "our DFT code", "known_error": "In our tests on 61 crystals, our DFT code and VASP agreed within 0.05 eV on a centre and 1 point on a share nine times in ten, but another choice of orbitals often changes a share by 10 to 60% of itself, and typically moves a centre by 0.1 eV, or by 0.3 for an early metal's d and 0.7 for a metal's p."}, "notes": ["Our DFT code projects the states on free atoms' orbitals, made orthogonal by Löwdin's method, and our own script averages over energy, so counts and shares are approximate.", "A shell's centre is the mean energy of the middle 80% of its filled states, over all its element's atoms, and its marks are the means around their 10% and 90% points. Its count includes its share of the bonds, so a formally empty shell has one too.", "Energies are from the Fermi level, and states are counted down to −12 eV, or −17 for U 6d, W 5d and C 2p. A shell may have gaps between its marks, so its centre is a mean and needn't be a level. Weight in a distant band can pull a mark far out, and the centre too.", "In reality the 5f states of U are much changed by spin–orbit coupling and by correlation, which are left out, so their figures are only a rough guide.", "Densities of states are of both spins, and are converged to about 5%, except beside narrow peaks and in dips. Those at the Fermi level are averaged over about 0.1 eV, so beside a steep edge they take in its tail.", "The rest of the states lies in shells that aren't named, such as most elements' outer s, or in no orbital, as between the atoms. Most metals' empty p shells aren't projected on, so their neighbours' counts and shares take in part of that weight.", "The d shell of U is wide enough to take in part of the neighbours' states, so its weight in the filled states and at the Fermi level can be too high.", "These states are calculated without spin–orbit coupling, which would split W 5d.", "The remaining notes are on the crystal's structure and ground state.", "A partly filled 5f shell has several states in r²SCAN, and a calculation can end in one that is up to 0.1 eV per atom above the lowest, with another gap and another ranking of the magnetic orders. In our tests, r²SCAN's volumes for metals with moments on uranium ran from 4% too small to 7% too large. In our tests against measurement, r²SCAN bound uranium's carbides too weakly, by 0.05 to 0.3 eV per atom, and most where they have least carbon.", "DFT can miss strong correlation in the 5f bands of uranium, so the real states at the Fermi level may be quite different.", "r²SCAN can give a metal moments that are too large, or that the real one lacks, and can choose the wrong order."], "caution": "The crystal's structure or ground state is in some doubt; see the notes after the results.", "structure": {"cell": {"a": 5.694, "b": 3.254, "c": 10.963}, "sites": [["U", "4c", 0.0793, 0.25, 0.1414], ["W", "4c", 0.4214, 0.25, 0.897], ["C", "4c", 0.166, 0.25, 0.7546], ["C", "4c", 0.2451, 0.25, 0.491]], "relaxed_in": "r²SCAN", "starting_structure": "a calculated one from the Materials Project"}, "values": {"filled_shells": {"U 6d": {"electrons_per_atom": 2.7, "centre_eV": null, "lower_mark_eV": null, "upper_mark_eV": -1.2}, "U 5f": {"electrons_per_atom": 2.8, "centre_eV": -1.24, "lower_mark_eV": -4.2, "upper_mark_eV": -0.2}, "W 5d": {"electrons_per_atom": 4.5, "centre_eV": -3.76, "lower_mark_eV": null, "upper_mark_eV": -0.9}, "C 2p": {"electrons_per_atom": 3.0, "centre_eV": -3.73, "lower_mark_eV": -5.9, "upper_mark_eV": -1.6}}, "states_at_the_fermi_level_per_eV_per_atom": 0.56, "mean_states_per_eV_per_atom_in_ranges_from_the_fermi_level": {"−1.5 to 0 eV": 0.58, "−0.3 to 0 eV": 0.67, "0 to 0.3 eV": 0.54, "0 to 1.5 eV": 1.19}, "shares_at_the_fermi_level_percent": {"U 5f": 67, "W 5d": 17, "C 2p": 8, "U 6d": 7, "the rest": 2}, "states_at_the_fermi_level_per_eV_per_atom_of_its_element": {"U 6d": 0.15, "U 5f": 1.5, "W 5d": 0.38, "C 2p": 0.085}}, "ground_state": {"method": "r²SCAN", "program": "our DFT code", "energy_above_hull_meV_per_atom": 0, "magnetic_order": "antiferromagnetic"}, "notes_on_the_results": {"notes": ["Part of U 6d lies far down, among the s bands, which pull its lower mark down to −11.2 eV, and can pull its centre too, which comes out at −4.73 eV, so neither is given as a value.", "Part of W 5d lies far down, among the s bands, which pull its lower mark down to −8.7 eV, so that isn't given as a value.", "Within 1.5 eV of the Fermi level the density of states, per eV and atom and averaged over about 0.1 eV, is highest (1.96) at the upper end of that range. Within 1.5 eV of the Fermi level it is lowest (0.34) at −0.85 eV.", "The remaining notes are on the crystal's structure and ground state.", "Learned potentials relaxed some other structures of this formula and put them higher, and DFT didn't calculate them, so one may still be lower.", "The ground state's moments on uranium are the spins alone, without the orbital moments that spin–orbit coupling brings. The real moments on uranium, and their order, may be quite different, and in many such metals they vanish.", "Spin–orbit coupling takes the ground state's density of states at the Fermi level from 0.56 to 0.70 per eV per atom."]}, "run_times": {"this_property": ["Our DFT code, r²SCAN single point with density of states (32 atoms, 176 k-points, 840-point k-mesh for the density of states, spin-polarised): 4.2 min on 16 vCPUs (AMD EPYC)."]}}